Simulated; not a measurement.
{"formula": "MgCd2Se3", "space_group": "Imm2", "property": "electric field gradients and quadrupole couplings", "method": {"name": "r²SCAN+rVV10", "program": "dft", "known_error": "In our tests on 74 crystals, 83 quadrupole couplings of various elements lay typically 10% from the measured ones, and within 25% four times in five, though small ones can be far off."}, "notes": ["The gradients are for atoms at rest. Vzz is the tensor's principal value of largest size. A coupling is the size of eQVzz/h, for the isotope's tabulated quadrupole moment Q (Stone, IAEA, INDC(NDS)-0833, 2021). A site's number counts its element's sites in the structure's order.", "The remaining notes are on the crystal's structure and ground state.", "The gap in r²SCAN+rVV10 is typically 20 to 30% too narrow, by our tests."], "caution": "Some of these results are doubtful; see the notes after them.", "values": {"sites": {"Mg": {"Vzz_1e21_V_per_m2": 0.136, "asymmetry": 0.9, "Vzz_axis": "along c", "isotope": "25Mg", "quadrupole_coupling_size_MHz": 0.656, "highest_NQR_line_MHz": 0.176}, "Cd": {"Vzz_1e21_V_per_m2": -0.36, "asymmetry": 0.59}, "Se1": {"Vzz_1e21_V_per_m2": -6.52, "asymmetry": 1.0}, "Se2": {"Vzz_1e21_V_per_m2": -6.73, "asymmetry": 0.11}}}, "structure": {"cell": {"a": 4.277, "b": 12.811, "c": 6.036}, "sites": [["Mg", "2a", 0, 0, 0], ["Cd", "4d", 0, 0.3343, 0.0033], ["Se", "2b", 0, 0.5, 0.2653], ["Se", "4d", 0, 0.1627, 0.2462]], "relaxed_in": "r²SCAN+rVV10", "starting_structure": "a calculated one from the Alexandria database"}, "ground_state": {"method": "r²SCAN+rVV10", "program": "dft", "energy_above_hull_meV_per_atom": 9, "magnetic_order": "none"}, "notes_on_the_results": {"notes": ["Where the asymmetry is near 1, Vzz's sign and axis say little."]}, "run_times": {"this_property": ["r²SCAN+rVV10 single point with electric field gradients (6 atoms, 240 k-points): 20 s on 4 vCPUs (Intel Xeon)."]}}